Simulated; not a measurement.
{"film": "Al3Ta", "face": "Al₃Ta(110)", "precursor": "TaCl5", "co_reactants": ["Al(CH3)3", "H2"], "about": "A calculated cycle of thermal atomic layer deposition (ALD), in growth on one face of the film itself, so it says nothing of nucleation on another material. Its values are calculated, and use a measurement only where they say so. The precursor and the process may never have been tried, and volatility wasn't calculated. * marks an adsorbed species, (g) a gas and (s) a solid. Formulas show which atoms are joined, and no multiple bonds.", "caveat": "In rev-vdW-DF2's tests of this slab with Cl, CO and an adatom, a finer k-mesh than the energies' moved an energy of adsorption by up to 0.01 eV (0.7%), a wider cell (where the site was the same) by 0.01 eV (0.6%), and more held layers by 0.04 eV (2.3%), where the percentages are of those energies' mean size.", "series": ["Thermal ALD on Al₃Ta(110) with Al(CH3)3 and then H2, in which the metal's precursor changes", "Thermal ALD on Al₃Ta(110) from TaCl5, in which the co-reactant changes", "Thermal ALD from TaCl5 and Al(CH3)3 and then H2, in which the film or its face changes"], "conditions": "Single Al(CH3)3 units are in equilibrium with larger molecules, which are taken to land as such units with no barrier.", "method": {"slab": "The slab was cut from the crystal at rev-vdW-DF2's lattice (a = 3.846, c = 8.550 Å), and is 8.1 Å thick, with its lowest 57% of atoms held and Al outermost. In rev-vdW-DF2 it had the lowest surface energy of 23 endings of 9 low-index faces that aren't polar, each in its smallest cell, at chemical potentials midway between those of the film's equilibria with its two neighbouring solids.", "dft": "Plane-wave PAW DFT in our DFT code. Each adsorbed fragment and each step was calculated alone on a slab about 11 to 14 Å wide. Learned potentials proposed poses and paths, and rev-vdW-DF2 gave the structures and the adsorbates' harmonic vibrations. r²SCAN+rVV10, optB88-vdW and RPBE are single points on those. optB88-vdW is close kin to rev-vdW-DF2, so their agreement shows little. RPBE has no dispersion, and can leave a molecule unbound on those structures, which acts as a false barrier to its landing, so its kinetics means little for bulky precursors.", "network": "The steps were listed by rule: the loss of each ligand, the scissions of small fragments, chosen transfers of H and of ligands, and the ways to volatile products. A step outside that list may be faster. A metal complex or silane that any of our cycles doses is taken only in the pose in which it lands, even where a step makes it on the face. Some have a form that is lower by 0.2 to about 2 eV, so such a step can be far too slow. No step here joins C* to C2*, which can matter. The co-reactant by itself runs on all this cycle's steps, which depend on the precursor's ligands, so its own deposit, and whether growth counts as self-limited, can differ greatly between cycles on one face.", "rates": "Harmonic transition-state theory, on the adsorbates' own modes less a saddle's lowest, with those under 50 cm⁻¹ raised to that, and ideal gases with their full entropy. There's no tunnelling, and equivalent paths count once. Diffusion and a molecule's landing in its adsorbed state are assumed to have no barrier. An atom joins or leaves a solid, with no barrier, as a bare adatom. On a flat face a lone one usually lies well above the solid, so the last ligand may leave more easily at a real step or island. A metal atom can also do so with one of the face's O, as at a kink, and in a further run with one halogen. Either can give etching, which may or may not be real. Where DFT's layers of a compound film's own elements, or of Al or Zn, gather into islands, atoms also pass straight between those and the solids, which can speed etching as well as growth, though a step's values are a lone adatom's. Other atoms first have to leave theirs.", "simulation": "Our own mean-field rate equations, with 15 sites a nm² and nothing fitted to measurements, ran from the clean face for up to 100 cycles. Residues can go on building up for thousands, so even a growth that isn't marked as still changing may later fall, or stop. By-products never return, one with a metal, Si or B but no C or H leaves no faster than its vapour pressure in that functional allows (where it isn't also a reactant, and the calculated solids and 100 Pa of O2 can make it up; RPBE's is often many powers of ten above the others', and can give false etching), and the face keeps its structure. In a cycle, residues stay on top and block the face, and a solid that their chemical potentials favour is only noted. The precursor was also run by itself, on the steps that all its cycles on this face share, and once more with its metal's carbides, nitrides, oxides and phosphides free to grow and one atomic layer of the film within reach. Any carbon of its own can also become graphite, with no barrier, in a third such run, and in no other. In those three its own O, and its N except on a nitride, are crowded as its other fragments are. No other solid has a surface of its own, so the model can miss the growth of an oxide that ends a real window. The cycles ended sooner only where they repeated exactly, or were very slow to integrate. Any others are marked as still changing if their deposit varied by over 5% plus 0.005 atoms a nm² in the last 30, unless they swing. A swing's mean can depend on the time steps. The metal and each calculated compound of the film's two elements can grow, with no barrier to nucleation or to mixing, though a bare metal atom reaches a compound only through its pure solid, and one atomic layer of the earlier film can react in each cycle, or in the whole of a reactant's run by itself. Many windows rest on that depth. Bare foreign adatoms that are under 1e-20 a site name no solid, unless the face also holds islands of them, or bare carbon chains.", "crowding": "A fragment's binding weakens as in DFT's layers of it, or of one with the same two or more atoms other than H, and steeply beyond the densest, which a small cell can make too sharp for a large ligand. Any other, and NH3, is raised by the layer's spreading pressure times its van der Waals footprint, and if it's volatile by at most its binding. Any attraction in DFT's layers is left out, unless single atoms gather into islands. A gas with a calculated vapour pressure counts as volatile above 1e-4 Pa, a sharp switch that can itself start or stop the growth. Only this cycle's own layers lend their curves, so another cycle on this face may crowd the same fragment differently. A molecule that may lie on top of the layer takes almost no room, so one that evaporates slowly can pile up past a layer. A metal complex's saddle is raised as its reactants are, and any other by the mean of its two sides. There are no hydrogen bonds between unlike species, so NH3 and H2O are hindered too much. In 5678 of our rev-vdW-DF2 calculations of a fragment or a saddle in a layer of another, made after this rule was chosen, the mean rise was 0.52 eV, and 0.80 eV by this rule, whose mean error was 0.50 eV (77% of the rises' mean size). 40% of those layers were of O, CO, Cl or F, and 75% on pure metals. A full layer can jam, since a step's products need their whole size in it, which can give a false lack of growth. Growth can be very sensitive to those sizes: making one residue 7% smaller cut one cycle's a hundredfold, and giving fragments that differ only in H their own sizes, in place of one, moved some onsets by over 200 K, in several functionals alike. The model also assumes that H crowds only H, that bare metal atoms crowd only each other, that a co-reactant's own O, N, halogen, Si, B, Al or Zn species crowd only each other (but for O beside a halide or oxide precursor), and that all the rest crowd each other. In DFT's layers those groups do crowd each other. The assumption stands in for a real layer's defects and for reactions on top of it, so the groups' amounts can add up to more than a real face holds. One further run has a single group."}, "checks_against_measurements": ["This model missed our pass mark against published processes (70% of each outcome right, and temperatures within 50 K, better than guessing their median and 75% in order). So did an earlier version, whose cases guided its changes. It ran at its own doses, on flat faces, and is fitted to no case, but wasn't built blind to any. Growth counted, self-limited or not, at any temperature that the paper tried, unless one foreign solid stayed favoured. The figures are rev-vdW-DF2's. Its new cases are too few for a pass. Of 6 processes that grew the metal, it grew it in 3, but all of those are just old cases with one more dose. In 6 that grew an oxide or a nitride, it grew no metal, but nothing else either. For 7 precursors, its temperatures of decomposition were a mean 219 K from the published ones (42% of the absolute temperature; +162 K with its sign), or 120 K (23%; +40 K) if their carbon can become graphite, against 85 K for guessing their median. Many of the published ones are only upper bounds, and one is disputed. On the old cases, which are no test of the changes, it grew the metal in 19 of the 24 that did (RPBE in 4, and rev-vdW-DF2 in 2 if every adsorbate crowds every other), and wrongly in 3 of the 11 that didn't. It was off by 78 K (16%; +58 K) in 18 lowest reported temperatures of growth, against 47 K for guessing, and by 267 K (50%; +255 K) in 8 of decomposition, or 126 K (24%; +37 K) with graphite, against 86 K. Temperatures outside 50 to 650 °C count as those ends, and without graphite 9 of the 15 precursors didn't decompose below 650 °C. Most of the processes that grew the metal burn the ligands of Ru, Rh or Ir, and none confirms the model's growth from a chloride, or of a silicide or an aluminide.", "Against the tabulated enthalpies of 26 whole reactions of 12 precursors (halides, carbonyls and RuO₄), for each molecule of precursor, the mean absolute error was 1.57 eV (47% of the mean size) in rev-vdW-DF2, 1.59 (47%) in r²SCAN+rVV10, 1.94 (57%) in optB88-vdW and 1.76 (52%) in RPBE. Every one was too far uphill in every method, so the methods' spread doesn't show this error. VASP repeated three of them in all but RPBE, and was a further 0.05 to 0.36 eV uphill (2% to 13% of the error). In rev-vdW-DF2, 93 differences between them of over 0.3 eV (5.1 on average) were 15% off, and 95% had the right sign. So rev-vdW-DF2 missed our pass mark (0.5 eV and 15%). For 3 that burn two precursors' ligands, the mean absolute error was 5.53 eV (8.9% of the mean size) in rev-vdW-DF2, 4.46 (7.1%) in r²SCAN+rVV10, 5.67 (9.1%) in optB88-vdW and 4.88 (7.8%) in RPBE. So rev-vdW-DF2 missed our pass mark (the same).", "Against 15 barriers of small molecules on Ru, Rh, Ir and NiAl, derived from measurements (three are those of functionals that match molecular beams, one of them RPBE), the mean absolute error was 0.41 eV (46% of the mean size) in rev-vdW-DF2, 0.50 (55%) in r²SCAN+rVV10, 0.35 (39%) in optB88-vdW and 0.16 (18%) in RPBE. On average rev-vdW-DF2 put the 7 from the gas 0.56 eV (77%) too low, the 5 splittings on the surface 0.29 eV (31%) too low and the 3 recombinations 0.28 eV (22%) too high. In rev-vdW-DF2, 29 differences between them of over 0.2 eV (0.87 on average) were 58% off, and 86% had the right sign. So rev-vdW-DF2 missed our pass mark (0.2 eV and 25%, with differences under 50% off and 85% right in sign). RPBE met it. Trends between faces are barely tested. No measured case had a halogen, a precursor or a large ligand, or was on Mo or a silicide.", "Against 9 binding energies of H, O and small molecules on Ru, Rh and Ir, derived from measurements, the mean absolute error was 0.33 eV (29% of the mean size) in rev-vdW-DF2, 0.49 (43%) in r²SCAN+rVV10, 0.33 (29%) in optB88-vdW and 0.29 (25%) in RPBE. In rev-vdW-DF2, all of them were too strong. RPBE's error is mostly that of NH₃ and two alkanes, which it binds too weakly or not at all. So rev-vdW-DF2 missed our pass mark (0.2 eV and 25%, with differences under 50% off and 85% right in sign). Trends between faces are barely tested. No measured case had a halogen, a precursor or a large ligand, or was on Mo or a compound."], "this_network": {"fragments": 48, "steps": {"with a saddle": 69, "with no saddle on their lowest proposed path": 2, "with an estimated top": 4, "dropped, since a fragment of theirs falls apart by itself": 1}, "layers": 11}, "how_steps_are_given": "All are for the bare face, and count from reactants that lie apart, so crowding changes them. A rate is the constant times each reactant's coverage, and a landing's is for one site at its dose's pressure. The lists of fastest steps rank only scissions, chosen transfers and desorption, and not additions or most other reverse steps, which may be faster.", "cycle": {"simulation": "rev-vdW-DF2's at 250 °C", "outcome": "self-limited growth, off the film's composition", "its last cycle's balance for each Ta atom, to two figures, without traces but with side reactions, which an endless supply of gas can make huge": "3 TaCl5(g) + 16 Al(CH3)3(g) → Ta(s) + 2 TaCl4(g) + 7 Al(CH3)2Cl(g) + 8.8 AlH(CH3)2(g) + 5.8 C2H4(g) + 0.9 H2(g) + 3 CH3(g) + 1.1 CH4(g)", "doubt": "On a real face they may stay, or react in another way.", "route": "One closed route along that cycle's net flows, for one unit of Ta. Others run beside it, so its net reaction needn't be the balance. On balance this route takes up no H2.", "net": {"reaction": "TaCl5(g) + 5 Al(CH3)3(g) → Ta(s) + 5 Al(CH3)2Cl(g) + 5 CH3(g)", "electronic energy, and free energy at 200, 300 and 400 °C with each gas at 1 bar, in eV": {"rev-vdW-DF2": [6.94, 3.72, 3.14, 2.56], "r²SCAN+rVV10": [6.11, 2.9, 2.31, 1.74], "optB88-vdW": [6.9, 3.68, 3.1, 2.52], "RPBE": [6.33, 3.11, 2.53, 1.95]}, "by_other_methods": {"about": "Enthalpy at 298 K, partly from measurement. The gases and the solid's free atoms are in each method, in Gaussians, with rev-vdW-DF2's vibrations. It has no spin–orbit coupling, whose lowering of a heavy atom would put deposition further downhill. No rate or simulation uses it. Against the tabulated enthalpies of 12 reductions of gaseous halides and oxides by H₂, the mean absolute error was 0.46 eV (20% of the mean size) in ωB97M-V, 0.55 (23%) in ωB97M(2) and 0.35 (15%) in CCSD(T). So ωB97M-V missed our pass mark (0.5 eV and 15%). On the 26 reactions by which the slabs' methods were checked, the mean absolute error was 0.72 eV (21% of the mean size) in ωB97M-V, 0.85 (25%) in ωB97M(2) and 0.32 (9.4%) in CCSD(T). On the 3 that burn ligands, the mean absolute error was 1.68 eV (2.7% of the mean size) in ωB97M-V, 1.68 (2.7%) in ωB97M(2) and 0.32 (2.1%) in CCSD(T) (on the 1 that gave a value). No scored case had Rh or Ir.", "enthalpy_at_25_°C_eV": {"CCSD(T)": 5.8, "ωB97M-V": 5.85, "ωB97M(2)": 6.33}}}, "doses": [{"dose": "TaCl5", "sum": "TaCl5(g) → TaCl4* + Cl*", "steps": [{"step": "TaCl5(g) → TaCl5*", "rev-vdW-DF2": [-2.3, 0.0, 3.6, 3.6, 3.6], "r²SCAN+rVV10": [-2.57, 0.0, 3.6, 3.6, 3.6], "optB88-vdW": [-2.33, 0.0, 3.6, 3.6, 3.6], "RPBE": [-0.93, 0.0, 3.6, 3.6, 3.6]}, {"step": "TaCl5* → TaCl4* + Cl*", "rev-vdW-DF2": [-0.96, 0.28, 9.7, 10.3, 10.6], "r²SCAN+rVV10": [-0.86, 0.36, 8.9, 9.6, 10.1], "optB88-vdW": [-0.94, 0.3, 9.6, 10.1, 10.5], "RPBE": [-0.95, 0.31, 9.5, 10.0, 10.4], "bonds_at_the_saddle": "Ta–Cl 3.08 Å", "log10_prefactor": 12.8}]}, {"dose": "Al(CH3)3", "sum": "5 Al(CH3)3(g) + TaCl4* + Cl* → Ta(s) + 5 Al(CH3)2Cl(g) + 5 CH3(g)", "steps": [{"step": "Al(CH3)3(g) → Al(CH3)3*", "times": "5", "rev-vdW-DF2": [-1.18, 0.0, 5.0, 4.9, 4.9], "r²SCAN+rVV10": [-1.39, 0.0, 5.0, 4.9, 4.9], "optB88-vdW": [-1.12, 0.0, 5.0, 4.9, 4.9], "RPBE": [-0.26, 0.0, 1.8, 1.5, 1.3]}, {"step": "TaCl4* → TaCl3* + Cl*", "rev-vdW-DF2": [0.11, 0.53, 7.5, 8.5, 9.2], "r²SCAN+rVV10": [0.26, 0.66, 6.2, 7.4, 8.2], "optB88-vdW": [0.09, 7.6, 8.6, 9.2], "RPBE": [-0.04, 0.47, 8.2, 9.1, 9.7], "bonds_at_the_saddle": "Ta–Cl 3.36 Å", "log10_prefactor": 13.2}, {"step": "TaCl3* → TaCl2* + Cl*", "rev-vdW-DF2": [0.03, 0.36, 9.0, 9.6, 10.1], "r²SCAN+rVV10": [0.09, 0.41, 8.5, 9.2, 9.8], "optB88-vdW": [0.01, 0.34, 9.2, 9.8, 10.3], "RPBE": [-0.15, 0.27, 9.9, 10.4, 10.8], "bonds_at_the_saddle": "Ta–Cl 3.59 Å", "log10_prefactor": 12.8}, {"step": "TaCl2* → TaCl* + Cl*", "rev-vdW-DF2": [0.41, 0.68, 5.2, 6.4, 7.3], "r²SCAN+rVV10": [0.37, 0.75, 4.4, 5.8, 6.8], "optB88-vdW": [0.38, 0.64, 5.5, 6.7, 7.5], "RPBE": [0.24, 0.65, 5.5, 6.7, 7.5], "bonds_at_the_saddle": "Ta–Cl 3.67 Å", "log10_prefactor": 12.4}, {"step": "TaCl* → Ta* + Cl*", "rev-vdW-DF2": [0.77, 0.92, 2.5, 4.3, 5.5], "r²SCAN+rVV10": [1.04, 1.19, -0.3, 1.9, 3.5], "optB88-vdW": [0.77, 0.91, 2.7, 4.4, 5.6], "RPBE": [0.9, 1.05, 1.2, 3.1, 4.5], "bonds_at_the_saddle": "Ta–Cl 4.01 Å", "log10_prefactor": 12.4}, {"step": "Al(CH3)3* + Cl* → Al(CH3)3Cl*", "times": "5", "note": "Its top isn't a converged saddle, but is held where a learned potential's was.", "rev-vdW-DF2": [0.39, 0.74, 6.9, 8.3, 9.3], "r²SCAN+rVV10": [0.55, 0.95, 4.7, 6.4, 7.7], "optB88-vdW": [0.23, 0.59, 8.5, 9.6, 10.4], "RPBE": [0.15, 0.4, 10.5, 11.3, 11.8], "log10_prefactor": 14.8}, {"step": "Al(CH3)3Cl* → Al(CH3)2Cl* + CH3*", "times": "5", "rev-vdW-DF2": [-0.64, 0.36, 9.1, 9.8, 10.3], "r²SCAN+rVV10": [-0.75, 0.4, 8.7, 9.4, 10.0], "optB88-vdW": [0.36, 9.1, 9.8, 10.2], "RPBE": [-0.45, 0.33, 9.4, 10.1, 10.5], "bonds_at_the_saddle": "Al–C 3.38 Å", "log10_prefactor": 12.9}, {"step": "Al(CH3)2Cl* → Al(CH3)2Cl(g)", "times": "5", "rev-vdW-DF2": [1.51, 1.51, 2.6, 5.2, 7.1], "r²SCAN+rVV10": [1.69, 1.69, 0.7, 3.7, 5.7], "optB88-vdW": [1.48, 1.48, 3.0, 5.6, 7.3], "RPBE": [0.62, 0.62, 12.1, 13.1, 13.1], "log10_prefactor": 18.6}, {"step": "CH3* → CH3(g)", "times": "5", "rev-vdW-DF2": [2.13, 2.13, -6.2, -2.5, 0.1], "r²SCAN+rVV10": [1.94, 1.94, -4.2, -0.8, 1.5], "optB88-vdW": [2.14, 2.14, -6.3, -2.6, 0.0], "RPBE": [1.8, 1.8, -2.7, 0.4, 2.6], "log10_prefactor": 16.2}, {"step": "Ta* → Ta(s)", "reaction_energy_eV": {"rev-vdW-DF2": -2.2, "r²SCAN+rVV10": -2.41, "optB88-vdW": -2.14, "RPBE": -2.03}}]}]}, "competing_reactions": {"fastest_steps_of_each_reactant_and_ligand": {"TaCl5*": [{"step": "TaCl5* + Al(CH3)2* → TaCl4* + Al(CH3)2Cl*", "rev-vdW-DF2": [-1.38, 0.02, 12.1, 12.1, 12.1], "r²SCAN+rVV10": [-1.41, 0.19, 10.2, 10.6, 10.8], "optB88-vdW": [-1.34, 0.01, 12.1, 12.1, 12.2], "RPBE": [-1.26, 0.29, 9.1, 9.7, 10.1], "bonds_at_the_saddle": "Ta–Cl 3.09 Å, Al–Cl 2.97 Å", "log10_prefactor": 12.2}, {"step": "TaCl5* → TaCl4* + Cl*", "values": "as above"}, {"step": "TaCl5* + Al(CH3)3* → Al(CH3)3Cl* + TaCl4*", "note": "In DFT further bonds parted beyond its top.", "rev-vdW-DF2": [-0.57, 6.1, 7.1, 7.8], "r²SCAN+rVV10": [-0.31, 0.63, 5.0, 6.1, 7.0], "optB88-vdW": [-0.7, 0.51, 6.1, 7.1, 7.8], "RPBE": [-0.8, 0.79, 3.2, 4.7, 5.7], "bonds_at_the_saddle": "Ta–Cl 3.25 Å, Al–Cl 3.15 Å", "log10_prefactor": 11.7}, {"step": "TaCl5* → TaCl5(g)", "rev-vdW-DF2": [2.3, 2.3, -6.3, -2.2, 0.6], "r²SCAN+rVV10": [2.57, 2.57, -9.1, -4.5, -1.4], "optB88-vdW": [2.33, 2.33, -6.6, -2.5, 0.4], "RPBE": [0.93, 0.93, 8.4, 9.9, 10.9], "log10_prefactor": 18.0}], "Al(CH3)3*": [{"step": "Al(CH3)3* → Al(CH3)2* + CH3*", "rev-vdW-DF2": [0.18, 0.31, 9.4, 10.0, 10.4], "r²SCAN+rVV10": [0.34, 0.38, 8.7, 9.4, 9.8], "optB88-vdW": [0.12, 0.29, 9.6, 10.2, 10.5], "RPBE": [0.01, 0.27, 9.8, 10.3, 10.7], "bonds_at_the_saddle": "Al–C 3.39 Å", "log10_prefactor": 12.7}, {"step": "Al(CH3)3* → Al(CH3)3(g)", "rev-vdW-DF2": [1.18, 1.18, 6.5, 8.5, 9.9], "r²SCAN+rVV10": [1.39, 1.39, 4.2, 6.6, 8.3], "optB88-vdW": [1.12, 1.12, 7.0, 9.0, 10.3], "RPBE": [0.26, 0.26, 13.0, 13.1, 13.1], "log10_prefactor": 18.8}, {"step": "TaCl5* + Al(CH3)3* → Al(CH3)3Cl* + TaCl4*", "values": "as above"}], "H2*": [{"step": "H2* → H2(g)", "rev-vdW-DF2": [0.06, 0.06, 11.6, 11.5, 11.5], "r²SCAN+rVV10": [0.05, 0.05, 11.6, 11.5, 11.5], "optB88-vdW": [0.07, 0.07, 11.5, 11.4, 11.4], "RPBE": [-0.01, 0.0, 12.3, 12.1, 12.0], "log10_prefactor": 12.0}, {"step": "H2* → 2 H*", "rev-vdW-DF2": [0.18, 1.0, 0.3, 1.9, 3.0], "r²SCAN+rVV10": [0.15, 1.01, 0.1, 1.8, 3.0], "optB88-vdW": [0.17, 1.03, -0.1, 1.6, 2.8], "RPBE": [0.28, 1.08, -0.6, 1.2, 2.5], "bonds_at_the_saddle": "H–H 1.22 Å", "log10_prefactor": 10.7}, {"step": "H2* + Cl* → HCl* + H*", "rev-vdW-DF2": [1.46, 1.46, -4.3, -1.8, 0.0], "r²SCAN+rVV10": [1.48, 1.48, -4.7, -2.1, -0.3], "optB88-vdW": [1.51, 1.51, -4.9, -2.3, -0.4], "RPBE": [1.42, 1.46, -4.6, -2.0, -0.2], "bonds_at_the_saddle": "H–H 1.50 Å, H–Cl 1.35 Å", "log10_prefactor": 11.0}], "CH3*": [{"step": "CH3* → CH2* + H*", "rev-vdW-DF2": [0.58, 1.52, -2.6, 0.0, 1.8], "r²SCAN+rVV10": [0.62, 1.48, -2.1, 0.3, 2.1], "optB88-vdW": [0.56, 1.65, -4.0, -1.2, 0.8], "RPBE": [0.72, 1.81, -5.6, -2.6, -0.4], "bonds_at_the_saddle": "C–H 1.67 Å", "log10_prefactor": 13.3}, {"step": "CH3* → CH3(g)", "values": "as above"}]}, "the_precursor_alone": {"gases_given_off_less_taken_up_per_nm2": {"TaCl5(g)": -26, "TaCl4(g)": 22, "AlCl3(g)": 11, "AlCl(g)": 0.0082}, "left_on_each_nm2": {"Cl*": 9.3}, "one_of_its_routes": "TaCl5(g) → TaCl4(g) + Cl*", "steps": [{"step": "TaCl5(g) → TaCl5*", "values": "as above"}, {"step": "TaCl5* → TaCl4* + Cl*", "values": "as above"}, {"step": "TaCl4* → TaCl4(g)", "rev-vdW-DF2": [3.34, 3.34, -16.5, -10.5, -6.3], "r²SCAN+rVV10": [3.39, 3.39, -17.1, -11.0, -6.7], "optB88-vdW": [3.31, 3.31, -16.2, -10.2, -6.1], "RPBE": [1.9, 1.9, -1.2, 2.1, 4.4], "log10_prefactor": 18.8}]}, "by_thermodynamics": {"TaCl5": {"reaction": "13/15 Al3Ta(s) + TaCl5(g) → 5/3 AlCl3(s) + 14/15 Ta2Al(s)", "electronic energy, and free energy at 200, 300 and 400 °C with each gas at 1 bar, in eV": {"rev-vdW-DF2": [-2.71, -1.59, -1.38, -1.16], "r²SCAN+rVV10": [-2.96, -1.84, -1.63, -1.41], "optB88-vdW": [-3.05, -1.94, -1.72, -1.5], "RPBE": [-0.86, 0.26, 0.47, 0.69]}}, "Al(CH3)3": {"reaction": "9/13 Al3Ta(s) + Al(CH3)3(g) → 10/13 Al4C3(s) + 9/13 TaC(s) + 9/2 H2(g)", "electronic energy, and free energy at 200, 300 and 400 °C with each gas at 1 bar, in eV": {"rev-vdW-DF2": [-0.05, -2.27, -2.56, -2.87], "r²SCAN+rVV10": [0.1, -2.12, -2.41, -2.71], "optB88-vdW": [-0.29, -2.51, -2.8, -3.1], "RPBE": [1.38, -0.84, -1.13, -1.44]}}, "H2": "none"}, "decomposition_in_the_gas": {"method": "Single points in Gaussian bases in our DFT code, on PBE0-D3(BJ) structures, for the single steps that a search with the learned potential OrbMol-v2 found likeliest. Saddles have transition-state theory's rates, and bonds that break without one a ceiling, from rejoining at every collision. Surfaces, chains and routes of several steps aren't counted, and can be far faster. Against 5 measured rates of silanes' and aluminium alkyls' eliminations at high pressure, the rates were off by a mean factor of 18.1 in ωB97M-V, 19.8 in PBE0-D3(BJ) and 86.0 in r²SCAN-D4. So ωB97M-V missed our pass mark (tenfold, with differences under 50% off and 85% right in sign). No transition metal's rate was checked, nor the slowing at low pressure. These rates aren't in the simulation.", "TaCl5": {"fastest_at_400_°C": "TaCl5 → TaCl4 + Cl", "log10 of a ceiling on the calculated channels' forward rate per second at 200, 300 and 400 °C": {"ωB97M-V": [-20.1, -13.6, -9.1], "PBE0-D3(BJ)": [-21.3, -14.6, -9.9], "r²SCAN-D4": [-22.6, -15.7, -10.8], "ωB97M(2)": [-21.2, -14.5, -9.9], "CCSD(T)": [-20.7, -14.1, -9.5]}}, "Al(CH3)3": {"fastest_at_400_°C": "Al(CH3)3 → Al(CH3)2 + CH3", "log10 of a ceiling on the calculated channels' forward rate per second at 200, 300 and 400 °C": {"ωB97M-V": [-21.6, -14.8, -9.9], "PBE0-D3(BJ)": [-18.9, -12.6, -8.1], "r²SCAN-D4": [-17.6, -11.4, -7.1], "ωB97M(2)": [-21.1, -14.3, -9.6], "CCSD(T)": [-20.3, -13.7, -9.0]}}, "H2": {"fastest_at_400_°C": "H2 → 2 H", "log10 of a ceiling on the calculated channels' forward rate per second at 200, 300 and 400 °C": {"ωB97M-V": [-39.8, -31.6, -25.8], "PBE0-D3(BJ)": [-38.0, -30.1, -24.5], "r²SCAN-D4": [-39.4, -31.3, -25.6], "ωB97M(2)": [-39.8, -31.6, -25.8], "CCSD(T)": [-40.2, -31.9, -26.1]}}}}, "simulated_growth": {"about": "Simulated every 25 °C. Growth is the metal's atoms a nm² in the last cycle, and counts from 0.15. That deposit may then still be changing, by tenfold or more. What one reactant deposits otherwise is named at about that share, and etching is a net loss of the metal. Such rates assume an endless supply of gas. Self-limited growth needn't be saturated, since the cycle may clear the residues that stop a reactant by itself. A window is where growth is self-limited, the metal's share of the deposit is within 9 at.% of the film's, the precursor doesn't go on depositing with its residues, and no foreign solid is named. One is named only if it's favoured at the end of every dose (in unlimited growth, of the precursor's), among the elements and the incomplete set of compounds, nearly all binary, that were calculated. The face also has to hold over one atom a nm² of each of its foreign elements, even if only in whole ligands, so a solid may be favoured within a window too. Of several, the one that gains most for each of its atoms is named, though another may be more stable. Where the cycles swing, and no solid passes that test in all of them, one that passes it in over half of them is named. All four functionals put every checked deposition from a halide, a carbonyl or RuO4 too far uphill, by about half of its enthalpy's mean size, so a lack of growth, or etching, may be false even where they agree.", "doubt": "That rate is an upper bound, and the pressure can be several powers of ten off, so any etching, onset or end of growth there is unsure. Near or below the simulated amounts of Cl*, DFT's layers rebuild the face or react, so their saturation is unsure, and a real face may go on reacting.", "rev-vdW-DF2": {"Ta in a cycle": [0.057, 1.0, 1.7, 1.2, 0.037, 0.28, 0.81], "Al in a cycle": [0, 0, 0, 0, 0.011, 0.12, 0.38], "Ta from the precursor alone": [0, 0, 0, 0, 0, 0, 0], "earlier_cycles_that_did_grow_where_the_last_doesn't,_if_ten_or_more": {"75 °C": 17, "100 °C": 22}, "at_100_°C_where_the_cycles_give_no_growth": {"left_on_each_nm2": {"TaCl2*": 3.5, "CH3*": 0.23}, "most_limiting_step": "Al(CH3)2Cl* → Al(CH3)2Cl(g), in the dose and purge of Al(CH3)3. Its barrier on the bare face is 1.51 eV. Made ten times faster both ways, it raises the growth a few cycles later from 0.057 to 0.14, the most of 6 tried that pile up no residue."}}, "r²SCAN+rVV10": {"°C": [100, 150, 200, 250, 300, 350, 400], "Ta in a cycle": [0.026, 0.19, 1.5, 0.42, 0, 0.038, 1.1], "Al in a cycle": [-0.046, 0, 0, 0.17, 0, 0.12, 3.5], "Ta from the precursor alone": [0, 0, 0, 0, 0, 0, 0], "where_the_film_loses_almost_only_Al,_which_can't_last": "75 °C", "at_125_°C_where_the_cycles_give_no_growth": {"left_on_each_nm2": {"TaCl2*": 3.0, "TaCl*": 0.56, "H*": 0.27, "CH3*": 0.25}, "most_limiting_step": "TaCl* → Ta* + Cl*, in the dose and purge of H2. Its barrier on the bare face is 1.19 eV. Made ten times faster both ways, it raises the growth a few cycles later from 0.032 to 0.14, the most of 8 tried that pile up no residue. It makes a bare adatom, which real growth may not need."}}, "optB88-vdW": {"°C": [100, 150, 200, 250, 300, 350, 400], "Ta in a cycle": [0.11, 1.5, 1.6, 0.57, 0, 0, 0.015], "Al in a cycle": [0, 0, 0, 0, 0, 0, 0], "Ta from the precursor alone": [0, 0.0076, 0, 0, 0, 0, 0], "atoms from Al(CH3)3 alone, in one dose after a long exposure of the clean face": [0, 0, 0, 0, 0, 0.28, 0], "still_changing_in_the_last_cycle": "50 to 75 °C", "earlier_cycles_that_did_grow_where_the_last_doesn't,_if_ten_or_more": {"100 °C": 12}, "at_100_°C_where_the_cycles_give_no_growth": {"left_on_each_nm2": {"TaCl2*": 3.1, "CH3*": 0.67, "TaCl3*": 0.097}, "most_limiting_step": "TaCl* → Ta* + Cl*, in the dose and purge of Al(CH3)3. Its barrier on the bare face is 0.91 eV. Made ten times faster both ways, it raises the growth a few cycles later from 0.11 to 0.23, the most of 7 tried that pile up no residue. It makes a bare adatom, which real growth may not need."}}, "RPBE": {"°C": [100, 150, 200, 250, 300, 350, 400], "Ta in a cycle": [0, 0, 0, 0, 0.59, 2.9, 4.0], "Al in a cycle": [0, 0, 0, 0, 0.21, 1.9, 2.8], "Ta from the precursor alone": [0, 0, 0, 0, 0, 0, -0.037], "atoms from Al(CH3)3 alone, in one dose after a long exposure of the clean face": [0, 0, 0, 0, 0.27, 2.9, 9.9], "earlier_cycles_that_did_grow_where_the_last_doesn't,_if_ten_or_more": {"100 °C": 13}, "where_the_layer_swings_from_cycle_to_cycle_so_that_the_last_ones'_mean_is_given": "575 to 600 °C", "at_275_°C_where_the_cycles_give_no_growth": {"left_on_each_nm2": {}, "most_limiting_step": "CH3* → CH3(g), in the dose and purge of Al(CH3)3. Its barrier on the bare face is 1.80 eV. Made ten times faster both ways, it raises the growth a few cycles later from 0.013 to 0.45, the most of 26 tried that pile up no residue."}}, "rev-vdW-DF2, if every adsorbate crowds every other": {"50 to 175 °C": "no growth of Al3Ta", "200 to 275 °C": "self-limited growth, off the film's composition", "300 to 550 °C": "no growth of Al3Ta", "575 °C": "etching", "600 °C": "self-limited growth, off the film's composition; a dose converts or removes nearly all of the main solid within reach, so the amounts may depend on that assumed depth", "625 to 650 °C": "self-limited growth; a dose converts or removes nearly all of the main solid within reach, so the amounts may depend on that assumed depth"}, "rev-vdW-DF2, if a metal atom can join or leave the film with one halogen, as at a kink": {"50 °C": "no growth of Al3Ta", "75 °C": "no growth of Al3Ta, with solid TaC favoured", "100 to 150 °C": "self-limited growth, off the film's composition, with solid TaC favoured", "175 to 275 °C": "self-limited growth, off the film's composition", "300 to 325 °C": "self-limited growth, off the film's composition; a dose converts or removes nearly all of the main solid within reach, so the amounts may depend on that assumed depth", "350 to 650 °C": "etching; a dose converts or removes nearly all of the main solid within reach, so the amounts may depend on that assumed depth"}}, "one_simulated_cycle": {"about": "Only the largest amounts are given.", "doses": [{"dose": "TaCl5", "gases_given_off_less_taken_up": {"TaCl5(g)": -3.7, "TaCl4(g)": 2.4, "CH3(g)": 0.59, "HCl(g)": 0.03, "H2(g)": 0.018, "C2H2(g)": 0.0074, "CH4(g)": 0.0061}, "left_after_its_purge": {"Cl*": 3.7, "TaCl4*": 1.3}, "change_in_solids": {}}, {"dose": "Al(CH3)3", "gases_given_off_less_taken_up": {"Al(CH3)3(g)": -19, "AlH(CH3)2(g)": 11, "Al(CH3)2Cl(g)": 8.6, "C2H4(g)": 6.7, "CH3(g)": 3.1, "CH4(g)": 1.2, "H2(g)": 0.66}, "left_after_its_purge": {"CH3*": 1.6, "H*": 0.15}, "change_in_solids": {"Ta(s)": 1.2}}, {"dose": "H2", "gases_given_off_less_taken_up": {"C2H4(g)": 0.44, "H2(g)": 0.42, "CH4(g)": 0.1}, "left_after_its_purge": {"CH3*": 0.6, "H*": 0.065}, "change_in_solids": {}}]}, "simulated_window_up_to_400_°C": {"rev-vdW-DF2": "none", "r²SCAN+rVV10": "375 to 400 °C", "optB88-vdW": "none", "RPBE": "none", "agreement": "The functionals disagree on whether there is one.", "rev-vdW-DF2, if every adsorbate crowds every other": "none", "rev-vdW-DF2, if a metal atom can join or leave the film with one halogen, as at a kink": "none", "self-limited growth, without the window's other conditions": {"optB88-vdW": "125 to 250 °C", "RPBE": "none"}}}